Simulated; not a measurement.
{"formula": "MoTeSe", "space_group": "R3m", "property": "effective masses", "method": {"name": "r²SCAN+rVV10 without spin–orbit coupling or phonons, as the bare bands' conductivity masses, averaged over each edge's carriers at 300 K", "program": "The DFT code and BoltzTraP2 26.3.1", "known_error": "In our tests against HSE06 with spin–orbit coupling, r²SCAN's mean masses were 8% off for the electrons of 12 semiconductors and 13% off for the holes of nine, which were mostly too light."}, "notes": ["A carrier's mass is the harmonic mean over directions.", "The distance to the next band is the least at one k-point, among the states within 0.1 eV of the edge.", "Spin–orbit coupling on its heavy atoms can change the masses markedly.", "Coordinates of k are in the reciprocal axes of the conventional cell.", "The remaining notes are on the crystal's structure and ground state.", "Without spin–orbit coupling, a narrow gap in r²SCAN+rVV10 of a compound of Sb, Te, Hg or Tl can be too wide as well as too narrow."], "values": {"electron_mass_mₑ": 0.66, "electron_masses_by_direction_mₑ": {"in the ab plane": 0.69, "along c": 0.61}, "electron_density_of_states_mass_mₑ": 2.2, "effective_density_of_conduction_states_at_300_K_per_cm3": 8e+19, "conduction_bottom_at": "near k = (0.2, 0.2, 0)", "distance_to_the_next_conduction_band_eV": 0.72, "hole_mass_mₑ": 1.1, "hole_masses_by_direction_mₑ": {"in the ab plane": 0.95, "along c": 1.8}, "hole_density_of_states_mass_mₑ": 1.1, "effective_density_of_valence_states_at_300_K_per_cm3": 3.1e+19, "valence_top_at": "zone-boundary point k = (0, 0, 1.5)", "distance_to_the_next_valence_band_eV": 1.25}, "structure": {"cell": {"a": 3.426, "c": 20.349}, "sites": [["Mo", "3a", 0, 0, 0], ["Te", "3a", 0, 0, 0.4245], ["Se", "3a", 0, 0, 0.2547]], "relaxed_in": "r²SCAN+rVV10", "starting_structure": "a calculated one from the Open Quantum Materials Database"}, "ground_state": {"method": "r²SCAN+rVV10", "program": "dft", "energy_above_hull_meV_per_atom": 25, "magnetic_order": "none"}, "run_times": {"this_property": ["r²SCAN+rVV10 single point with band energies, 5 runs (3 atoms, 432 k-points): from 13 s (bands at 88 k-points) to 15 s (bands at 320 k-points) on 4 vCPUs (AMD EPYC), summing to 71 s.", "BoltzTraP2, band interpolation and Boltzmann transport (3 atoms, 2 bands, 605 irreducible k-points): 7 s on 4 vCPUs (Intel Xeon).", "Together these used 5.2 vCPU-minutes."]}}